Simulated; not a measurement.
{"formula": "CaZrCl6", "space_group": "C2/m", "property": "refractive index and optical absorption", "method": {"name": "r²SCAN+rVV10 by independent particles, moved to HSE06's gap, without excitons, local fields, phonons or spin–orbit coupling", "program": "dft", "known_error": "In our tests on 54 crystals with direct gaps over 1.2 eV, it missed the refractive index measured below the gap by 3% on average, while Abbe numbers were about a quarter too high, and absorption near the edge was often only half the measured."}, "notes": ["Local fields would lower the index and the absorption most for light polarised perpendicular to its layers. In our tests on four layered semiconductors, that index less the one within the layers was 0.2 to 0.6 too high, so a large birefringence may be half the real one, and a small one many times too small or of the wrong sign.", "The onsets rest on HSE06's gap, which is too narrow in such halides, and leave out excitons, which lower a real edge and so take back part of that error. In our tests on five, that gap lay from 1.5 eV under the measured edge of absorption to 0.3 above it.", "Coordinates of k are in the reciprocal axes of the conventional cell.", "The remaining notes are on the crystal's structure and ground state.", "The gap of a halide in r²SCAN+rVV10 is typically 25 to 35% too narrow, by our tests."], "caution": "The crystal's structure or ground state is in some doubt; see the notes after the results.", "values": {"refractive_index_at_long_wavelengths": 1.83, "electronic_permittivity": 3.35, "refractive_index_at_589_nm": 1.88, "refractive_index_at_589_nm_by_polarisation": {"along b": 1.85, "at 30° from c": 1.89, "at 14° from a": 1.89}, "birefringence_at_long_wavelengths": 0.036, "birefringence_at_589_nm": 0.041, "abbe_number": 26, "onset_of_direct_absorption_at_1_per_μm_eV": 4.82, "onset_above_band_gap_eV": 0.23, "onset_of_direct_absorption_at_10_per_μm_eV": 5.06, "direct_absorption_at_589_nm_per_μm": 0, "efficiency_of_an_ideal_solar_cell_0.5_μm_thick_by_direct_absorption_percent": 0.0}, "structure": {"cell": {"a": 6.51, "b": 10.834, "c": 6.433, "beta": 106.38}, "sites": [["Ca", "2a", 0, 0, 0], ["Zr", "2d", 0, 0.5, 0.5], ["Cl", "4i", 0.2519, 0, 0.7264], ["Cl", "8j", 0.2204, 0.3399, 0.7363]], "relaxed_in": "r²SCAN+rVV10", "starting_structure": "a calculated one from the Alexandria database"}, "ground_state": {"method": "r²SCAN+rVV10", "program": "dft", "energy_above_hull_meV_per_atom": 15, "magnetic_order": "none"}, "notes_on_the_results": {"notes": ["Every transition is moved up by 0.91 eV, which makes the least direct gap 4.68 eV, as in HSE06. The band gap in HSE06 is 4.59 eV, and without phonons nothing is absorbed between the two.", "The transition across r²SCAN+rVV10's least direct gap, at a point near k = (0.33, 1, −0.33), is weak: its Kane energy 2|p|²/m is 0.04 eV, as a mean over polarisations. The first transition at that point whose mean Kane energy is 1 eV or more lies 0.69 eV higher.", "The polarisations' onsets lie close together: their spread, from where one reaches 1 per μm to where all do, is 0.08 eV.", "Up to 12 eV, the mean ε₂, smoothed by 0.1 eV, has peaks of 5.5 at 5.6 eV, 3.6 at 8.1 eV, 4.2 at 8.6 eV and 3.2 at 11.3 eV.", "The remaining notes are on the crystal's structure and ground state.", "Another structure of this formula, one from Alexandria in space group R-3, lies 10 meV per atom below the crystal."]}, "run_times": {"this_property": ["HSE06 single point with band energies (8 atoms, 3×3×3 k-mesh, bands at 6 k-points): 9 s on 16 vCPUs (AMD EPYC).", "r²SCAN+rVV10 single point with independent-particle optics (8 atoms, 84 k-points, 82 bands, k·p interpolation between the k-points): 42 s on 4 vCPUs (AMD EPYC).", "r²SCAN+rVV10 single point with independent-particle optics (8 atoms, 84 k-points, 1 k-point for the optics, 30 empty bands): 17 s on 4 vCPUs (AMD EPYC).", "Together these used 6.3 vCPU-minutes."]}}